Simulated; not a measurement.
{"formula": "La6In5Sn", "space_group": "Cmmm", "property": "orbital make-up of the electronic states", "method": {"name": "r²SCAN, with Löwdin's projections of the states", "program": "our DFT code", "known_error": "In our tests on 61 crystals, our DFT code and VASP agreed within 0.05 eV on a centre and 1 point on a share nine times in ten, but another choice of orbitals often changes a share by 10 to 60% of itself, and typically moves a centre by 0.1 eV, or by 0.3 for an early metal's d and 0.7 for a metal's p."}, "notes": ["Our DFT code projects the states on free atoms' orbitals, made orthogonal by Löwdin's method, and our own script averages over energy, so counts and shares are approximate.", "A shell's centre is the mean energy of the middle 80% of its filled states, over all its element's atoms, and its marks are the means around their 10% and 90% points. Its count includes its share of the bonds, so a formally empty shell has one too.", "Energies are from the Fermi level, and states are counted down to −12 eV, or −17 for La 5d, In 5s, In 5p, Sn 5s and Sn 5p. A shell may have gaps between its marks, so its centre is a mean and needn't be a level. Weight in a distant band can pull a mark far out, and the centre too.", "Densities of states are of both spins, and are converged to about 5%, except beside narrow peaks and in dips. Those at the Fermi level are averaged over about 0.1 eV, so beside a steep edge they take in its tail.", "The rest of the states lies in shells that aren't named, such as most elements' outer s, or in no orbital, as between the atoms. Most metals' empty p shells aren't projected on, so their neighbours' counts and shares take in part of that weight.", "The d shell of La is wide enough to take in part of the neighbours' states, so its weight in the filled states and at the Fermi level can be too high.", "The f shell of La is empty in the free atom, so its count is mixed in from other states, and its weight in the filled states and at the Fermi level depends much on the projection.", "These states are calculated without spin–orbit coupling, which would split In 5p and Sn 5p."], "structure": {"cell": {"a": 5.588, "b": 16.812, "c": 7.905}, "sites": [["La", "4k", 0, 0, 0.2545], ["La", "8n", 0, 0.3356, 0.2488], ["In", "2b", 0.5, 0, 0], ["In", "4i", 0, 0.1671, 0], ["In", "4j", 0, 0.1725, 0.5], ["Sn", "2c", 0.5, 0, 0.5]], "relaxed_in": "r²SCAN", "starting_structure": "a calculated one from the Alexandria database"}, "values": {"filled_shells": {"La 5d": {"electrons_per_atom": 2.2, "centre_eV": -1.91, "lower_mark_eV": -5.6, "upper_mark_eV": -0.4}, "La 4f": {"electrons_per_atom": 0.1, "centre_eV": -1.15, "lower_mark_eV": -3.4, "upper_mark_eV": -0.2}, "In 5s": {"electrons_per_atom": 1.2, "centre_eV": -5.5, "lower_mark_eV": -6.3, "upper_mark_eV": -3.5}, "In 5p": {"electrons_per_atom": 1.9, "centre_eV": -1.63, "lower_mark_eV": -3.7, "upper_mark_eV": -0.5}, "Sn 5s": {"electrons_per_atom": 1.4, "centre_eV": -7.34, "lower_mark_eV": -7.7, "upper_mark_eV": -5.3}, "Sn 5p": {"electrons_per_atom": 2.7, "centre_eV": -1.99, "lower_mark_eV": -3.2, "upper_mark_eV": -0.8}}, "states_at_the_fermi_level_per_eV_per_atom": 0.4, "mean_states_per_eV_per_atom_in_ranges_from_the_fermi_level": {"−1.5 to 0 eV": 0.69, "−0.3 to 0 eV": 0.42, "0 to 0.3 eV": 0.56, "0 to 1.5 eV": 1.34}, "shares_at_the_fermi_level_percent": {"La 5d": 50, "In 5p": 24, "La 4f": 10, "In 5s": 6, "Sn 5p": 5, "Sn 5s": 1, "the rest": 6}, "states_at_the_fermi_level_per_eV_per_atom_of_its_element": {"La 5d": 0.4, "La 4f": 0.078, "In 5s": 0.054, "In 5p": 0.23, "Sn 5s": 0.053, "Sn 5p": 0.23}}, "ground_state": {"method": "r²SCAN", "program": "our DFT code", "energy_above_hull_meV_per_atom": 49, "magnetic_order": "none"}, "notes_on_the_results": {"notes": ["Within 1.5 eV of the Fermi level the density of states, per eV and atom and averaged over about 0.1 eV, is highest (2.22) at +0.65 eV. Within 1.5 eV of the Fermi level it is lowest (0.40) at −0.05 eV."]}, "run_times": {"this_property": ["Our DFT code, r²SCAN single point with density of states (12 atoms, 245 k-points, 1,521-point k-mesh for the density of states): 68 s on 16 vCPUs (AMD EPYC)."]}}